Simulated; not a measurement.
{"formula": "Ba5SnTe6", "space_group": "C2/m", "property": "point defect", "of": {"defect": "K on Ba's site", "site": ["Ba", "2a", 0, 0, 0]}, "method": {"name": "r²SCAN+rVV10 supercell at one k-point, searched from several starting structures in PBEsol, corrected for its size, and set against HSE06's band edges", "program": "VASP 6.6.1, with our DFT code for the band edges and the permittivity, and pydefect 0.10.1 for the correction", "known_error": "Twenty-four acceptors' levels were 0.26 eV from measured ones on average, and mostly too deep; formation energies were 0.5 eV off for Schottky and Frenkel pairs, nearly all in halides, and a like calculation of neutral oxygen vacancies was 0.8 eV off."}, "notes": ["Only the nearest neighbours are listed, so longer bonds may be left out.", "The remaining notes are on the crystal's structure and ground state.", "The gap in r²SCAN+rVV10 is typically 20 to 30% too narrow, by our tests.", "With spin–orbit coupling a gap in r²SCAN+rVV10 is usually too narrow, so it needn't be nearer the real one than the gap without."], "caution": "Some of these results are doubtful; see the notes after them.", "values": {"host_band_gap_eV": 2.3, "stable_charges": [-1], "further_charges_may_be_stable": true, "transition_levels": [], "formation_energy_with_fermi_level_at_valence_band_top_eV": {"-1": 0.99}, "formation_energy_with_fermi_level_in_mid_gap_eV": -0.16, "growth_for_these_energies": {"favours_the_defect": "most", "chemical_potentials_from_elements_at_0_K_eV": {"K": -1.87, "Ba": -3.87}, "in_equilibrium_with": ["the phases into which the crystal would decompose, in its place", "solid BaTe from the Materials Project", "solid SnTe from the Materials Project", "solid K₂SnTe₃ from the Materials Project"]}}, "structure": {"cell": {"a": 8.472, "b": 14.67, "c": 8.472, "beta": 109.51}, "sites": [["Ba", "2a", 0, 0, 0], ["Ba", "4g", 0, 0.3315, 0], ["Ba", "4h", 0, 0.1661, 0.5], ["Sn", "2d", 0, 0.5, 0.5], ["Te", "4i", 0.2618, 0, 0.7429], ["Te", "8j", 0.2403, 0.34, 0.7414]], "relaxed_in": "r²SCAN+rVV10", "starting_structure": "a calculated one from the Alexandria database"}, "ground_state": {"method": "r²SCAN+rVV10", "program": "our DFT code", "energy_above_hull_meV_per_atom": 37, "magnetic_order": "none"}, "notes_on_the_results": {"notes": ["Charges from +1 to −1 were calculated, in a supercell of 48 atoms whose images lie 12.9 Å apart. There, at one mean-value k-point, away from Γ, VASP relaxed twelve defect structures with PBEsol, and then, with r²SCAN+rVV10, the best at each charge that the defect held. A relaxation stops, often at its first step in the second functional, once it is predicted to gain under 4 meV more in the first or 8 meV in the second, and that gain is counted. One that runs out of steps may have up to 50 meV left. The size correction (after Kumagai and Oba) uses a static permittivity of 24 to 33 by axis. Of three sites it is on the one that is lowest at a charge of −1, by 0.03 and 0.17 eV in PBEsol. Its other charges were started only there, and on another site its levels may differ.", "Aligned by the mean electrostatic potential, HSE06's valence-band top lies 0.21 eV below r²SCAN+rVV10's, and its conduction-band bottom 0.16 eV above r²SCAN+rVV10's, whose gap is 1.93 eV with the supercell's settings. These values leave out spin–orbit coupling, which narrows the ground state's gap by 0.13 eV. Unless it is said below, a deep level stays put while those edges move, so its depth changes by that edge's shift.", "It isn't known whether the defect can turn positive.", "At a charge of −1, it has 6 Te at 3.47 to 3.73 Å, where Ba had 6 Te at 3.45 to 3.59 Å. At a charge of 0 the defect has the localised hole. 28% of its orbital is on one Sn, with 33% in all on two Te nearby. The Sn's 5 bonds to Te, of 3.10 to 3.33 Å, shorten by 0.08 Å.", "At a charge of +1 it or the atoms near it can rearrange, but the best such structure that was found misses being stable by 0.62 eV where it comes nearest: it has 6 Te at 3.26 to 3.83 Å, where Ba had 6 Te at 3.45 to 3.59 Å, and lies 0.5 Å off the site, and 2 Te atoms have moved 0.9 Å towards the defect's site, and two Te have formed a bond of 2.85 Å.", "These energies put the crystal 37 meV per atom above its competing phases of other formulas, so it is taken as level with them, which narrows the chemical potentials' range or fixes them.", "The following capture's numbers are only for information, and aren't settled, since the energy of one of its two charges isn't. At a charge of 0 the defect can capture an electron from the conduction-band bottom, which frees 1.88 eV. The atoms then move, by 4.4 amu^½ Å in mass-weighted distance, and give 0.38 eV to phonons, so the emission peaks at 1.50 eV. Of that relaxation, 0.16 eV is the correction for the cell's size, mostly for the ions' polarisation beyond it. The motion and its forces are only those within the cell. By the forces that set off that motion, the phonons' mean energy is 12 meV, and so the Huang–Rhys factor is 32. That makes the band 0.16 eV wide at half its height in the cold, and 0.33 eV at 300 K. The two states' parabolas cross 1.5 eV up, which is the classical barrier to capture without light. Any error in HSE06's gap passes into these energies.", "A hole traps itself beside it by 0.41 eV, and in the perfect crystal by perhaps 0.27 eV, so the defect hardly binds it, and the energy and levels at a charge of 0 aren't counted.", "These numbers aren't settled, and are only for information. With the Fermi level at the valence-band top, the formation energy came out at 1.20 eV at a charge of +1 and 0.58 eV at 0. A localised carrier's energy is from an orbital of the distorted cell without it, and moves with its band edge from r²SCAN to HSE06. Counted from the valence-band top, the runs put the level (0/−1) at 0.41 eV.", "With the Fermi level less than 1.31 eV below the conduction-band bottom its energy is below zero, so it would form until it had pushed the Fermi level back."]}, "run_times": {"this_property": ["Our DFT code, r²SCAN single point, 2 runs (12 atoms): 12 s (3×3×3 k-mesh) and 26 s (84 k-points) on 4 vCPUs (AMD EPYC).", "Our DFT code, r²SCAN single point with band energies, 2 runs (12 atoms, 3×3×3 k-mesh): 12 s (bands at 37 k-points) and 16 s (bands at 52 k-points) on 16 vCPUs (AMD EPYC).", "Our DFT code, r²SCAN single point with band energies (12 atoms, 3×3×3 k-mesh, bands at 10 k-points): 16 s on 4 vCPUs (AMD EPYC).", "Our DFT code, HSE06 single point with band energies, 2 runs (12 atoms, 3×3×3 k-mesh): 2.9 min (bands at 1 k-point) and 3.9 min (bands at 4 k-points) on 16 vCPUs (AMD EPYC).", "Our DFT code, r²SCAN single point with band energies (12 atoms, 36 k-points, bands at 4 k-points): 23 s on 4 vCPUs (AMD EPYC).", "Our DFT code, r²SCAN DFPT Γ-point phonons, permittivity and Born charges with their ground state (12 atoms, 32 k-points, further k-points of its own for the field's response): 67 s on 16 vCPUs (AMD EPYC).", "Our DFT code, r²SCAN DFPT Γ-point phonons with their ground state (12 atoms, 5×5×5 k-mesh): 1.8 min on 16 vCPUs (AMD EPYC).", "pydefect, finite-size charge corrections, 17 runs: 2 to 3 s each on 4 vCPUs, summing to 35 s.", "Its runs, timed or not, include those on the perfect crystal, and any on an element, but not those behind its hull of competing phases."]}}